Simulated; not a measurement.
{"formula": "Ge4Se3S", "space_group": "Pmn2_1", "property": "phonon spectrum", "method": {"name": "harmonic phonons by finite displacements in r²SCAN", "program": "Our DFT code for the forces and phonopy 4.13 for the interpolation, with our own scripts for the force constants and sums", "known_error": "In our tests of r²SCAN, 11 of 136 crystals with a measured structure had an imaginary mode, and in 7 crystals whose lowest mode was at 20i to 73i cm⁻¹, VASP's lay within 9 cm⁻¹ of it."}, "notes": ["The force constants are from frozen waves at 8 distinct wavevectors, on a superlattice that is at least 11 Å across.", "The LO–TO splitting is from Born charges and ε∞ found by perturbation theory in our DFT code with r²SCAN.", "The optical frequencies at Γ are without the shift of the longitudinal modes.", "The zone's boundary is listed only where a wave doubles the cell.", "The dispersion's lines are in the reciprocal axes of the conventional cell, and run from Γ up to the wave that doubles the primitive cell. A point with * is interpolated, which is least sure for the lowest branches, and can make a real mode imaginary. At ζ = 0 the longitudinal modes have their shift for that direction.", "A negative frequency is an imaginary one.", "Wavevectors q are in the reciprocal axes of the conventional cell."], "caution": "Some of these results are doubtful; see the notes after them.", "values": {"has_imaginary_modes": true, "most_imaginary_frequency_cm-1": -80, "most_imaginary_at": "Γ", "highest_frequency_cm-1": 277, "optical_frequencies_at_gamma_cm-1": [-80, -46, 51, 51, 53, 54, 66, 70, 73, 75, 76, 78, 83, 83, 85, 88, 90, 92, 97, 97, 101, 103, 105, 108, 117, 119, 121, 128, 140, 142, 144, 145, 146, 148, 154, 155, 157, 158, 164, 170, 179, 222, 231, 239, 240], "highest_longitudinal_frequency_at_gamma_cm-1": 256, "frequencies_at_zone_boundary_cm-1": {"q = (0, 1/2, 0)": [-63, -61, 45, 48, 56, 57, 57, 64, 66, 69, 71, 78, 79, 79, 89, 92, 93, 94, 97, 102, 102, 103, 104, 109, 110, 117, 120, 122, 136, 138, 143, 143, 149, 150, 155, 158, 164, 165, 171, 181, 184, 187, 194, 198, 226, 229, 268, 277], "q = (0, 0, 1/2)": [-51, -51, 35, 35, 43, 43, 64, 64, 65, 65, 78, 78, 82, 82, 86, 86, 87, 87, 95, 95, 105, 105, 108, 108, 114, 114, 116, 116, 135, 135, 136, 136, 143, 143, 157, 157, 163, 163, 185, 185, 198, 198, 200, 200, 234, 234, 267, 267], "q = (0, 1/2, 1/2)": [-42, -42, 45, 45, 78, 78, 80, 80, 83, 83, 84, 84, 87, 87, 90, 90, 92, 92, 106, 106, 110, 110, 110, 110, 123, 123, 124, 124, 138, 138, 159, 159, 167, 167, 172, 172, 177, 177, 199, 199, 202, 202, 206, 206, 258, 258, 271, 271], "q = (1/2, 0, 0)": [16, 16, 26, 26, 28, 28, 63, 63, 69, 69, 71, 71, 73, 73, 77, 77, 89, 89, 92, 92, 100, 100, 103, 103, 108, 108, 112, 112, 120, 120, 127, 127, 144, 144, 148, 148, 152, 152, 158, 158, 165, 165, 190, 190, 226, 226, 240, 240], "q = (1/2, 1/2, 0)": [44, 44, 48, 48, 53, 53, 59, 59, 71, 71, 77, 77, 88, 88, 91, 91, 99, 99, 102, 102, 105, 105, 109, 109, 117, 117, 120, 120, 131, 131, 145, 145, 149, 149, 151, 151, 161, 161, 178, 178, 188, 188, 200, 200, 229, 229, 270, 270], "q = (1/2, 0, 1/2)": [47, 47, 49, 49, 59, 59, 62, 62, 72, 72, 75, 75, 78, 78, 79, 79, 99, 99, 101, 101, 108, 108, 110, 110, 113, 113, 118, 118, 126, 126, 140, 140, 141, 141, 153, 153, 158, 158, 186, 186, 199, 199, 203, 203, 234, 234, 264, 264], "q = (1/2, 1/2, 1/2)": [66, 66, 67, 67, 75, 75, 78, 78, 82, 82, 85, 85, 86, 86, 86, 86, 110, 110, 111, 111, 114, 114, 114, 114, 119, 119, 121, 121, 127, 127, 146, 146, 170, 170, 173, 173, 174, 174, 200, 200, 205, 205, 207, 207, 258, 258, 269, 269]}, "dispersion_cm-1": {"(ζ, 0, 0)": {"ζ = 0": [-77, -46, 0, 0, 0, 51, 51, 53, 54, 66, 70, 73, 75, 76, 78, 83, 85, 88, 90, 91, 96, 97, 100, 101, 105, 108, 117, 119, 121, 128, 139, 140, 142, 144, 146, 148, 154, 154, 155, 157, 163, 165, 179, 188, 222, 231, 239, 240], "ζ = 1/4*": [-62, -21, 14, 33, 36, 39, 41, 62, 62, 71, 71, 74, 75, 77, 80, 82, 84, 86, 88, 93, 95, 98, 100, 103, 104, 107, 116, 118, 121, 121, 134, 137, 141, 144, 147, 147, 152, 153, 157, 158, 164, 165, 185, 189, 223, 229, 239, 240], "ζ = 1/2": [16, 16, 26, 26, 28, 28, 63, 63, 69, 69, 71, 71, 73, 73, 77, 77, 89, 89, 92, 92, 100, 100, 103, 103, 108, 108, 112, 112, 120, 120, 127, 127, 144, 144, 148, 148, 152, 152, 158, 158, 165, 165, 190, 190, 226, 226, 240, 240]}, "(0, ζ, 0)": {"ζ = 0": [-80, -46, 0, 0, 0, 51, 51, 53, 54, 66, 70, 73, 75, 76, 78, 83, 83, 85, 88, 90, 91, 97, 97, 101, 103, 105, 108, 117, 119, 123, 128, 139, 142, 145, 146, 148, 154, 155, 157, 158, 164, 170, 179, 182, 222, 233, 239, 256], "ζ = 1/4*": [-75, -51, 24, 38, 49, 54, 54, 62, 63, 65, 66, 75, 75, 76, 83, 89, 90, 91, 93, 94, 96, 100, 102, 105, 106, 111, 117, 120, 131, 132, 140, 141, 142, 147, 151, 155, 162, 162, 163, 169, 171, 172, 188, 190, 225, 231, 253, 266], "ζ = 1/2": [-63, -61, 45, 48, 56, 57, 57, 64, 66, 69, 71, 78, 79, 79, 89, 92, 93, 94, 97, 102, 102, 103, 104, 109, 110, 117, 120, 122, 136, 138, 143, 143, 149, 150, 155, 158, 164, 165, 171, 181, 184, 187, 194, 198, 226, 229, 268, 277]}, "(0, 0, ζ)": {"ζ = 0": [-80, -46, 0, 0, 0, 51, 51, 53, 54, 66, 71, 73, 75, 77, 78, 83, 83, 85, 88, 90, 91, 97, 97, 101, 103, 108, 108, 117, 119, 121, 128, 141, 142, 144, 145, 148, 153, 154, 157, 158, 165, 170, 179, 186, 231, 234, 240, 251], "ζ = 1/4*": [-71, -44, 20, 25, 46, 52, 55, 57, 65, 65, 69, 74, 76, 79, 79, 82, 85, 87, 94, 94, 98, 100, 102, 103, 105, 113, 116, 118, 120, 129, 131, 137, 142, 146, 150, 154, 159, 162, 169, 171, 181, 186, 189, 195, 234, 235, 251, 260], "ζ = 1/2": [-51, -51, 35, 35, 43, 43, 64, 64, 65, 65, 78, 78, 82, 82, 86, 86, 87, 87, 95, 95, 105, 105, 108, 108, 114, 114, 116, 116, 135, 135, 136, 136, 143, 143, 157, 157, 163, 163, 185, 185, 198, 198, 200, 200, 234, 234, 267, 267]}}, "density_of_states": {"bin_width_cm-1": 20, "percent_of_modes": [0, 2, 6, 14, 15, 17, 7, 10, 8, 7, 2, 2, 3, 3], "percent_imaginary": 2.4}, "mean_frequency_cm-1": null, "zero_point_energy_meV_per_atom": null, "vibrational_entropy_J_per_K_mol_atoms": null, "isochoric_heat_capacity_J_per_K_mol_atoms": null}, "structure": {"cell": {"a": 11.241, "b": 5.733, "c": 5.728}, "sites": [["Ge", "2a", 0, 0.2075, 0], ["Ge", "2a", 0, 0.7789, 0.5245], ["Ge", "4b", 0.2488, 0.7232, 0.0049], ["Se", "2a", 0, 0.2253, 0.4562], ["Se", "4b", 0.2499, 0.2704, 0.9542], ["S", "2a", 0, 0.7882, 0.9498]], "relaxed_in": "r²SCAN", "starting_structure": "a calculated one from the Alexandria database"}, "ground_state": {"method": "r²SCAN", "program": "our DFT code", "energy_above_hull_meV_per_atom": 94, "magnetic_order": "none"}, "notes_on_the_results": {"notes": ["There are imaginary modes at 4 of the 8 wavevectors that were calculated. The lowest calculated mode is 80i cm⁻¹ at Γ. It has 58% of its kinetic energy on Ge, 22% on Se and 20% on S, and moves the atoms mostly along a. S moves furthest. So the crystal would distort at 0 K, unless zero-point motion prevents it. Heat can make such a structure stable, which harmonic phonons can't show.", "The sums over the modes don't count as values, since they need every mode to be real. With every imaginary mode, which is 2.4% of all, taken as a real one of the same size, the sums over the zone give a mean frequency of 124 cm⁻¹, a zero-point energy of 23.0 meV per atom, and at 298 K an entropy of 41.3 and a heat capacity of 24.1 J/(K·mol of atoms). The lowest gap in the spectrum runs from 208 to 222 cm⁻¹.", "The remaining notes are on the crystal's structure and ground state.", "At its size, the gap in r²SCAN is typically 20 to 40% too narrow, by our tests, and can be under half the real one."]}, "run_times": {"this_property": ["Our DFT code, r²SCAN single point, 95 runs: from 30 s (16 atoms, 64 k-points) to 8.3 min (32 atoms, 32 k-points) on 4 vCPUs, summing to 2.7 h.", "Our DFT code, r²SCAN single point, 24 runs: from 10 s (16 atoms, 64 k-points) to 1.8 min (32 atoms, 32 k-points) on 16 vCPUs, summing to 15 min.", "Our DFT code, r²SCAN DFPT permittivity and Born charges with their ground state (16 atoms, 64 k-points, 512-point k-mesh for the density and further k-points of its own for the field's response): 9.9 min on 16 vCPUs (AMD EPYC).", "phonopy, phonon spectrum and thermal properties from given force constants (16 atoms): 5 s on 4 vCPUs (Intel Xeon).", "phonopy, phonon density of states from given force constants (16 atoms): 5 s on 4 vCPUs (Intel Xeon).", "phonopy, phonon dispersion from given force constants (16 atoms): 1 s on 4 vCPUs (Intel Xeon).", "Together these used 17 vCPU-hours."]}}